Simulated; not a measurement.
{"formula": "Sc4IrBi", "space_group": "P2_1/m", "property": "relaxed structure and formation energy", "method": {"name": "r²SCAN", "program": "our DFT code", "known_error": "On alloys and other crystals with few anions or none in our tests, it missed measured formation enthalpies by 0.05 eV per atom and volumes by 1.5% on average. Its competing phases and elements may have used any of our builds. Put on one zero, their energies agreed within 0.13 meV per atom in nine of ten, but about one magnetic run in fifty ended in another state."}, "notes": ["A learned potential took the relaxation's first steps, and DFT finished it. No distortion of lower symmetry was looked for, except any that an order of spins or orbitals brings, so the crystal may be unstable against one.", "The values with spin–orbit coupling rest on a further run, with no atom moved and the spins started along c. All the others leave it out. In our tests on six compounds, our DFT code and VASP differed by 0.01 eV per atom on average in the coupling's effect on the formation energy.", "The hull is built from a list of measured and predicted phases of these elements, in the same method. Most of those were relaxed by a learned potential and then loosely by DFT, which in a few left the potential's cell as it was.", "In our tests the cohesive energies of 22 transition metals missed by 0.4 eV per atom on average, and a compound carries its elements' errors in proportion.", "Without spin–orbit coupling, which lowers free atoms of Tl, Pb, Bi and Po, the cohesive energy is too high.", "The states at the Fermi level are averaged over about 0.1 eV.", "A label such as Sc1 counts that element's sites, in the structure's order.", "The formation energy is relative to hcp Sc (ferromagnetic in r²SCAN, unlike the real metal; the moments lower that metal by about 40 meV per Sc atom), fcc Ir and rhombohedral Bi.", "Our list of phases has no other structure of this formula, so none was compared."], "caution": "Some of these results are doubtful; see the notes after them.", "structure": {"cell": {"a": 5.449, "b": 6.091, "c": 8.132, "beta": 99.04}, "sites": [["Sc", "2e", 0.139, 0.25, 0.0504], ["Sc", "2e", 0.803, 0.25, 0.6695], ["Sc", "4f", 0.3292, 0.5067, 0.7551], ["Ir", "2e", 0.6413, 0.25, 0.9638], ["Bi", "2e", 0.2296, 0.25, 0.4251]], "relaxed_in": "r²SCAN", "before_relaxation": {"source": "a calculated one from the Alexandria database", "space_group": "P2_1/m", "cell": {"a": 5.409, "b": 6.128, "c": 8.209, "beta": 99.67}, "sites": [["Sc", "2e", 0.1424, 0.25, 0.0507], ["Sc", "2e", 0.7939, 0.25, 0.6672], ["Sc", "4f", 0.3242, 0.5071, 0.7561], ["Ir", "2e", 0.6429, 0.25, 0.9623], ["Bi", "2e", 0.2264, 0.25, 0.4252]]}}, "values": {"formation_energy_eV_per_atom": -0.688, "energy_above_hull_meV_per_atom": 83, "cohesive_energy_eV_per_atom": 4.94, "band_gap_eV": 0.0, "states_at_fermi_level_per_eV_per_atom": 0.76, "unenhanced_sommerfeld_coefficient_mJ_per_K2_per_mol_of_atoms": 1.79, "density_g_per_cm3": 7.24, "volume_Å3_per_atom": 22.21, "magnetic_order": "ferromagnetic", "kind_of_order_is_decided_in_this_method": false, "net_moment_μB_per_formula_unit": 1.16, "formation_energy_with_spin_orbit_eV_per_atom": -0.67, "band_gap_with_spin_orbit_eV": 0.0, "states_at_fermi_level_with_spin_orbit_per_eV_per_atom": 0.77, "dimensions_of_bonding": 3, "is_polar": false, "nearest_neighbours_Å": {"Sc–Ir": 2.68, "Sc–Bi": 3.01}, "neighbours": {"Sc1": "4 Ir (1 at 2.69, 1 at 2.93 and 2 at 3.28 Å), 1 Bi at 3.01 Å and 9 Sc at 3.17 to 3.53 Å", "Sc2": "1 Ir at 2.68 Å, 4 Bi (2 at 3.14, 1 at 3.29 and 1 at 3.43 Å) and 5 Sc (2 at 3.19, 2 at 3.24 and 1 at 3.34 Å)", "Sc3": "2 Ir at 2.70 and 2.71 Å, 7 Sc at 2.96 to 3.53 Å and 3 Bi (1 at 3.08, 1 at 3.35 and 1 at 3.49 Å)", "Ir": "9 Sc at 2.68 to 3.28 Å", "Bi": "11 Sc at 3.01 to 3.49 Å"}, "shortest_distances_of_other_pairs_Å": {"Ir–Ir": 3.5}, "lowest_mixture_of_other_formulas": [{"formula": "Sc5IrBi2", "space_group": "Pnma", "share_of_atoms": 0.571, "formation_energy_eV_per_atom": -0.8, "structure_is_by_analogy": true}, {"formula": "Sc11Ir4", "space_group": "Fm-3m", "share_of_atoms": 0.357, "formation_energy_eV_per_atom": -0.746, "structure_is_from": "the Materials Project"}, {"formula": "Sc2Bi", "space_group": "P4/nmm", "share_of_atoms": 0.071, "formation_energy_eV_per_atom": -0.66, "structure_is_by_analogy": true}], "energy_above_that_mixture_meV_per_atom": 83}, "notes_on_the_results": {"notes": ["The magnetic order is undecided, since the lowest states are too close to rank with confidence. DFT often gives a metal weak moments that the real one lacks, so this one's may not be real."]}, "run_times": {"relaxation_and_ground_state": ["The learned potential PET-MAD, first guess at the structure, which DFT may not use (12 atoms): 14 s on 4 vCPUs (AMD EPYC).", "Our DFT code, r²SCAN single point, 2 runs (12 atoms): 11 s (126 k-points, light settings) and 25 s (36 k-points, spin-polarised) on 4 vCPUs (AMD EPYC).", "Our DFT code, r²SCAN single point, 17 runs (spin-polarised): from 12 s (12 atoms, 144 k-points, light settings) to 1.8 min (24 atoms, 72 k-points, light settings) on 16 vCPUs (AMD EPYC), summing to 13 min.", "Our DFT code, r²SCAN relaxation, 2 runs (spin-polarised, 7 steps): 57 s (12 atoms, 144 k-points) and 81 s (24 atoms, 72 k-points) on 16 vCPUs (AMD EPYC).", "Our DFT code, r²SCAN single point with band energies (12 atoms, 336 k-points, bands at 226 k-points, spin-polarised): 72 s on 16 vCPUs (AMD EPYC).", "Our DFT code, r²SCAN single point with density of states (12 atoms, 72 k-points, 576-point k-mesh for the density of states, spin-polarised): 29 s on 16 vCPUs (AMD EPYC).", "Our DFT code, r²SCAN+SOC single point with density of states (12 atoms, 72 k-points, 576-point k-mesh for the density of states): 2.0 min on 16 vCPUs (AMD EPYC).", "Together these used 5.2 vCPU-hours."]}}